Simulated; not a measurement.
{"formula": "Mn(NO3)2", "space_group": "Pa-3", "property": "refractive index and optical absorption", "method": {"name": "r²SCAN+U by independent particles, moved to HSE06's gap, without excitons, local fields, phonons or spin–orbit coupling", "program": "dft", "known_error": "We have no test on magnets, and in our tests on 54 other crystals with direct gaps over 1.2 eV, it missed the refractive index measured below the gap by 3% on average."}, "notes": ["In a magnet one shift for all transitions is crude, and those within an ion's own shell, which colour many such crystals, are missing.", "The nitrate ion also absorbs light near 4.1 eV, by an excitation within the ion, which a band gap leaves out (in water at 303 nm: Holliman et al., 2017, Sci. Rep. 7, 11105).", "The onsets share the error of HSE06's gap. We have no test on such salts of divalent manganese, and in our tests on ten ionic halides without moments, to which it gave 4 to 6 eV, HSE06 was 1.1 to 2.6 eV narrower than the measured band gap.", "The remaining notes are on the crystal's structure and ground state.", "In our tests on oxides of divalent Mn or Ni, the gap in r²SCAN with a U was mostly too narrow, by up to 1.8 eV.", "r²SCAN+U can choose the wrong magnetic order, or give one to a crystal that really has none."], "caution": "The crystal's structure or ground state is in some doubt; see the notes after the results.", "values": {"refractive_index_at_long_wavelengths": 1.66, "electronic_permittivity": 2.76, "refractive_index_at_589_nm": 1.69, "abbe_number": 35, "onset_of_direct_absorption_at_1_per_μm_eV": 4.68, "onset_above_band_gap_eV": 0.25, "onset_of_direct_absorption_at_10_per_μm_eV": 6.15, "direct_absorption_at_589_nm_per_μm": 0, "efficiency_of_an_ideal_solar_cell_0.5_μm_thick_by_direct_absorption_percent": 0.0}, "structure": {"cell": {"a": 7.664}, "sites": [["Mn", "4a", 0, 0, 0], ["N", "8c", 0.3268, 0.3268, 0.3268], ["O", "24d", 0.0534, 0.7168, 0.3172]], "relaxed_in": "r²SCAN+U (U = 1.7 eV on Mn)", "starting_structure": "a measured one from the Crystallography Open Database"}, "ground_state": {"method": "r²SCAN+U", "program": "dft", "energy_above_hull_meV_per_atom": 0, "magnetic_order": "antiferromagnetic"}, "notes_on_the_results": {"notes": ["Every transition is moved up by 1.30 eV, which makes the least direct gap 4.44 eV, as in HSE06. That is also its band gap, to within 0.02 eV.", "The transition across r²SCAN+U's least direct gap, at X, is forbidden or nearly so: its Kane energy 2|p|²/m is under 0.01 eV. The first transition at that point whose mean Kane energy is 1 eV or more lies 2.12 eV higher.", "Some polarisation reaches 1 per μm at 4.56 eV, and at 4.71 eV all of them do, a spread of 0.15 eV. In between, the strongest absorption falls back to 1.2 per μm, at 4.69 eV.", "Up to 11 eV, the mean ε₂, smoothed, has peaks of 0.16 at 4.9 eV, 7.2 at 7.0 eV, 1.2 at 8.7 eV and 0.93 at 9.6 eV.", "The remaining notes are on the crystal's structure and ground state.", "Its volume ends 6% larger than in the measured structure from which it began, which is beyond the usual error."]}, "run_times": {"this_property": ["HSE06 single point with band energies (36 atoms, 3×3×3 k-mesh, bands at 7 k-points, spin-polarised): 92 s on 16 vCPUs (Intel Xeon 6975P-C).", "r²SCAN+U single point with independent-particle optics, 2 runs (36 atoms, 5×5×5 k-mesh, spin-polarised): 77 s (1 k-point for the optics, 75 empty bands) and 33 min (120 empty bands) on 16 vCPUs (AMD EPYC).", "Together these used 9.5 vCPU-hours."]}}